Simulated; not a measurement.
{"formula": "LaCrO3", "space_group": "R-3c", "property": "relaxed structure and formation energy", "method": {"name": "r²SCAN+U (U = 1 eV on Cr)", "program": "dft", "known_error": "On oxides and halides with a U in our tests, it missed measured formation enthalpies by 0.03 eV per atom and volumes by 1% on average. Its competing phases and elements may have used any of our builds. Put on one zero, their energies agreed within 0.13 meV per atom in nine of ten, but about one magnetic run in fifty ended in another state."}, "notes": ["A learned potential took the relaxation's first steps, and DFT finished it. No distortion of lower symmetry was looked for, except any that an order of spins or orbitals brings, so the crystal may be unstable against one.", "The hull is built from a list of measured and predicted phases of these elements, in the same method. Most of those were relaxed by a learned potential and then loosely by DFT, which in a few left the potential's cell as it was.", "The energies of the metals with a U, and of O₂, F₂ and Cl₂, each have a shift that is fitted to measured formation enthalpies.", "The formation energy is relative to double hcp La, Cr's fitted energy and O₂'s fitted energy.", "In our tests on oxides, the gap in r²SCAN with a U missed measured ones by 0.5 eV on average, and was about as often too wide as too narrow.", "r²SCAN+U can choose the wrong magnetic order, or give one to a crystal that really has none."], "values": {"formation_energy_eV_per_atom": -3.198, "energy_above_hull_meV_per_atom": 0, "band_gap_eV": 2.96, "gap_is_direct": true, "least_direct_gap_eV": 2.96, "density_g_per_cm3": 6.75, "volume_Å3_per_atom": 11.76, "magnetic_order": "antiferromagnetic", "kind_of_order_is_decided_in_this_method": true, "net_moment_μB_per_formula_unit": 0.0, "dimensions_of_bonding": 3, "is_polar": false, "nearest_neighbours_Å": {"Cr–O": 1.97, "La–O": 2.42}, "neighbours": {"La": "9 O (3 at 2.42 and 6 at 2.75 Å) [3 more O at 3.11 Å]", "Cr": "6 O at 1.97 Å [CrO₆ octahedron]", "O": "2 Cr at 1.97 Å (160° apart) and 3 La (1 at 2.42 and 2 at 2.75 Å)"}, "shortest_distances_of_other_pairs_Å": {"La–Cr": 3.32, "La–La": 3.89, "Cr–Cr": 3.89}, "lowest_mixture_of_other_formulas": [{"formula": "Cr2O3", "space_group": "R-3c", "share_of_atoms": 0.5, "formation_energy_eV_per_atom": -2.375, "structure_is_from": "the Materials Project"}, {"formula": "La2O3", "space_group": "P-3m1", "share_of_atoms": 0.5, "formation_energy_eV_per_atom": -3.771, "structure_is_from": "the Materials Project"}], "energy_above_that_mixture_meV_per_atom": -125}, "measured": ["Measured on LaCrO3 (Pnma): band gap 3.21 eV (powder).", "Measured on LaCrO3 (perovskite, Pnma): density 6.74 g/cm³.", "Measured on LaCrO3 (Pnma): formation enthalpy -1536 kJ/mol, or -3.184 eV/atom (298.15 K, from solid-state cell emf measured at 875-1175 K).", "Measured on LaCrO3 (Pnma): formation enthalpy -1536 kJ/mol (298.15 K, from solid-state cell emf measured at 875-1175 K).", "Measured on LaCrO3 (orthorhombic, Pnma): optical gap 3.4 eV (optical measurement).", "Measured: volume 11.79 Å³/atom (diffraction)."], "structure": {"cell": {"a": 5.534, "c": 13.298}, "sites": [["La", "6a", 0, 0, 0.25], ["Cr", "6b", 0, 0, 0], ["O", "18e", 0.438, 0, 0.25]], "relaxed_in": "r²SCAN+U (U = 1 eV on Cr)", "before_relaxation": {"source": "a calculated one from the Materials Project", "space_group": "R-3c", "cell": {"a": 5.551, "c": 13.252}, "sites": [["La", "6a", 0, 0, 0.25], ["Cr", "6b", 0, 0, 0], ["O", "18e", 0.4338, 0, 0.25]]}}, "notes_on_the_results": {"notes": ["Through its 9 O, La shares faces with 2 Cr, edges with 6 La and 6 Cr, and corners with 6 La. Through its 6 O, Cr shares faces with 2 La, edges with 6 La, and corners with 6 Cr (Cr–O–Cr 160°).", "Another structure of this formula, a measured one (COD 2104121) in space group Pnma, lies 1 meV per atom below the crystal, which counts as a tie, and has nearly the same volume.", "The relaxed crystal is itself among the listed phases, one from the Materials Project, and the Materials Project or the COD lists a sample in its space group.", "Occupations of the d shells' natural orbitals, out of 1 for each spin, with U = 1 eV on Cr: Cr, majority 0.98 × 3, 0.30 × 2 and minority 0.24 × 2, 0.11 × 3.", "The band gap is direct, at the zone-boundary point k = (0, 0.5, 1). The conduction bands are as low at a point near k = (0, 0.29, 0.57), to within 0.01 eV. Here k is in the reciprocal axes of the conventional cell."]}, "run_times": {"relaxation_and_ground_state": ["r²SCAN+U single point, 12 runs: from 5 s (10 atoms, 98 k-points, spin-polarised, light settings) to 23 s (10 atoms, 7×7×7 k-mesh, spin-polarised) on 4 vCPUs (AMD EPYC), summing to 2.0 min.", "r²SCAN+U relaxation, 2 runs (10 atoms, 80 k-points, spin-polarised): 8 s (6 steps) and 13 s (5 steps) on 4 vCPUs (Intel Xeon 6975P-C).", "r²SCAN+U single point with band energies, 2 runs (10 atoms, 7×7×7 k-mesh, spin-polarised): 11 s (bands at 10 k-points) and 33 s (bands at 92 k-points) on 4 vCPUs (Intel Xeon).", "Together these used 12 vCPU-minutes."]}}